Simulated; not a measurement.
{"formula": "La2MgIrO6", "space_group": "R-3", "property": "electric field gradients and quadrupole couplings", "method": {"name": "r²SCAN", "program": "dft", "known_error": "These runs use the DFT code's usual PAW data, as the ground state did."}, "notes": ["The gradients are for atoms at rest. Vzz is the tensor's principal value of largest size. A coupling is the size of eQVzz/h, for the isotope's tabulated quadrupole moment Q (Stone, IAEA, INDC(NDS)-0833, 2021).", "Spin–orbit coupling is left out, which can move the gradients at and beside Ir. In our tests it moved some heavy elements' by next to nothing, and Bi's in Bi₂Se₃ by over half.", "The gradient at Ir depends on how its open d shell is filled, which spin–orbit coupling, left out here, can change. In our tests on four salts of Fe with nearly degenerate d orbitals, the splittings were mostly 1.6 to 3 times too large.", "The remaining notes are on the crystal's structure and ground state.", "Without a U, r²SCAN can turn an insulating oxide or halide with moments into a metal.", "The magnetic orders were compared without spin–orbit coupling, which is strong on Ir, and can change which is lowest.", "r²SCAN can give a metal moments that are too large, or that the real one lacks, and can choose the wrong order."], "caution": "Some of these results are doubtful; see the notes after them.", "structure": {"cell": {"a": 5.669, "c": 13.288}, "sites": [["La", "6c", 0, 0, 0.2511], ["Mg", "3a", 0, 0, 0], ["Ir", "3b", 0, 0, 0.5], ["O", "18f", 0.0019, 0.4247, 0.2489]], "relaxed_in": "r²SCAN", "starting_structure": "a calculated one from the Alexandria database"}, "values": {"sites": {"La": {"Vzz_1e21_V_per_m2": 10.2, "asymmetry": 0.29, "isotope": "139La", "quadrupole_coupling_size_MHz": 50.9, "highest_NQR_line_MHz": 10.8}, "Mg": {"Vzz_1e21_V_per_m2": 0.44, "asymmetry": 0.26, "isotope": "25Mg", "quadrupole_coupling_size_MHz": 2.1, "highest_NQR_line_MHz": 0.621}, "Ir": {"Vzz_1e21_V_per_m2": -26.0, "asymmetry": 0.87, "Vzz_axis": "at 77° to its shortest bond (to O)", "isotope": "191Ir", "quadrupole_coupling_size_MHz": 513, "highest_NQR_line_MHz": 287}, "O": {"Vzz_1e21_V_per_m2": 7.82, "asymmetry": 0.36, "isotope": "17O", "quadrupole_coupling_size_MHz": 4.84, "highest_NQR_line_MHz": 1.42}}}, "ground_state": {"method": "r²SCAN", "program": "dft", "energy_above_hull_meV_per_atom": 7, "magnetic_order": "ferromagnetic", "kind_of_order_is_decided_in_this_method": false}, "notes_on_the_results": {"notes": ["By Löwdin's projections in the DFT code, Ir's d orbitals hold 7.02 electrons, and dxy + dx²−y² − (dxz + dyz)/2 − dz² is −0.49, with z along the axis of Vzz. These counts move charge from anions to cations, so they compare only between sites with like neighbours, and to about 0.03 electron. A positive imbalance makes Vzz more positive, but uneven p orbitals, which aren't counted, often outweigh it.", "The gradient at Ir is less sure than the known error says.", "At La, Mg and O, a coarser mesh of k-points may change the gradient by up to a quarter, or by 0.04 × 10²¹ V/m² where it is small.", "The gradients are those of the magnetic state, whose order, uneven filling of the orbitals or slight distortion can give a site a gradient or an asymmetry that the structure's symmetry forbids. Where it makes a site's atoms differ, the largest is given. Vzz runs from +6.81 to +7.82 at O. An NQR line leaves out the hyperfine field of that order, which would split it.", "Where the asymmetry is near 1, Vzz's sign and axis say little.", "The remaining notes are on the crystal's structure and ground state.", "The crystal lies 7 meV per atom above another structure of this formula, one from the Materials Project in space group P2_1/c.", "The magnetic order is undecided, since the lowest states are too close to rank with confidence.", "A distortion to a lower symmetry strains the crystal by up to 1.0% and shifts atoms by up to 0.05 Å, which is averaged out in the structure that is given.", "We don't give the band gap with spin–orbit coupling, which is in doubt."]}, "run_times": {"this_property": ["r²SCAN single point with electric field gradients (10 atoms, 15×15×15 k-mesh, spin-polarised): 9.0 min on 16 vCPUs (Intel Xeon).", "r²SCAN single point with electric field gradients on a coarser k-mesh as a check (10 atoms, 1,584 k-points, spin-polarised): 3.8 min on 16 vCPUs (Intel Xeon).", "r²SCAN single point (10 atoms, 9×9×9 k-mesh, spin-polarised): 89 s on 16 vCPUs (AMD EPYC).", "Together these used 3.8 vCPU-hours."]}}